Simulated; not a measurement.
{"series": "2 F at the O vacancy of amorphous HfO₂ in a stack of amorphous HfO₂ on amorphous SiO₂, by its depth at interface 1, amorphous HfO₂ under amorphous SiO₂", "what_changes": "its depth, and with it the local bonds and strain, which differ from site to site", "about": "These values are gathered from the members' own records, and the series may have further members that aren't given here. A pair of members is compared in the methods that have both. The methods disagree on it if two put it in opposite orders, each by more than any stated margin, and it's otherwise too close to tell if one is within that margin. Signs are counted likewise. A percentage is null where the mean size is within the margin. Agreement between methods doesn't show that they're right.", "quantities": [{"quantity": "the binding energy against the free atoms or radicals, in eV, with the Fermi level at mid-gap in amorphous HfO₂", "methods_and_checks": ["Plane-wave PAW DFT, with waves that fade out about a cutoff of 510 eV and end at 561, the one k-point (¼, ¼, ¼) and 0.01 eV of Gaussian smearing. The meta-GGA r²SCAN and the screened hybrid HSE06 each relaxed all the atoms, at a fixed lattice. The learned potential PET-MAD proposed the forms. Each defect is in its lowest held charge, and a group such as OH is whole unless a note says otherwise. A layer's band edges are calculated apart, in the same functional on a k-mesh, and lined up by the potential at its inner atoms. They are the bulk material's, and lack a thin layer's confinement, though a monolayer's are those of the lone sheet. A crystal's have r²SCAN's shift from spin–orbit coupling, which nothing else has, and a glass's lie in the tails of its bands. Against 10 measured activation energies of H₂'s reaction with dangling bonds and of the H's loss, with zero-point terms, HSE06 was 0.35 eV off on average (16% of their size). That missed our marks, but beat predicting no change between like cases. The others' mean misses were: HISS 0.36 eV (17%), r²SCAN 0.39 eV (18%). At the Si and Ge of a channel, its barriers counted from H₂ in the gas were on average 0.33 eV too low (21%), and its energies to free an H atom 0.48 eV too high (18%). Some of the measured barriers count from H₂ dissolved in the oxide, which could move that first error by 0.1 eV (6%) either way. Those are all in Si, SiGe, SiC or SiO₂, and no other material's, passivant's or step's energy was checked. r²SCAN's anharmonic X–H stretches were on average 2.6% from 12 measured ones, some of them on free surfaces. That failed our check, as it did no better between like cases than predicting no change. Against 10 measured levels of dangling bonds at Si and SiC under SiO₂, HSE06 was 0.58 eV off on average (28% of the gap). That failed our check, as it did no better between like cases than predicting no change. On Si its +1/0 levels were on average 0.31 eV too low (28%), and its 0/−1 levels 0.13 eV too high (12%). On SiC those of a C adatom over a second-layer C, which may not be the measured centre, were 2.01 eV too high (62%). Against 46 measured levels of main-group defects in bulk crystals, placed in the middle of such stacks' channels, HSE06 gave a value for 43, and was 0.13 eV off on average (7% of the gap). That missed our marks, but beat predicting no change between like cases. Against 24 measured levels of transition metals placed likewise, HSE06 was 0.18 eV off on average (13% of the gap). That passed our check. Against 9 measured levels in insulators, which are less surely assigned, HSE06 gave a value for 7, and was 0.54 eV off on average (8% of the insulator's calculated gap), mostly too low. That missed our marks, but beat predicting no change between like cases. Against 36 measured valence offsets at insulators, HSE06 was 0.73 eV off on average (36% of their size), mostly too low. That missed our marks, but beat predicting no change between like cases. HSE06's isotropic hyperfine couplings were a median of 22% from 9 measured ones. That missed our marks, but beat predicting no change between like cases. For amorphous HfO₂ on amorphous SiO₂, the HSE06 barrier for holes from amorphous HfO₂ into amorphous SiO₂, as a mean over its interfaces, is 0.37 eV (36%) under the median of 2 laboratories' measurements."], "members": [{"member": "at a depth of 1.2 Å (O222, which was bonded to three Hf)", "note": "At mid-gap HSE06 has the charge +2 when bare, and 0 with the passivant. Bare: In r²SCAN charge +2 lies 0.79 eV lower, by its relaxation alone, once the defect has moved to a site nearby, which isn't counted here. With the passivant: In HSE06's charge 0 the stack has rebonded well beyond the defect, and an atom over 5 Å away has moved by over 1 Å. Its energy and levels include that rearrangement.", "HSE06": 9.77, "HISS": 9.81, "r²SCAN": 10.93}, {"member": "at a depth of 2.0 Å (O114, which was bonded to four Hf)", "note": "At mid-gap HSE06 has the charge +2 when bare, and 0 with the passivant. Bare: In HSE06's charge +2 every held start rebonded, so that the defect left the site at which it was made, or spread into the glass. A level to a charge that stayed includes that rearrangement, which needn't be undone when the carrier returns. Bare: In r²SCAN charge +1 lies 0.61 eV lower, by its relaxation alone, once the defect has moved to a site nearby, which isn't counted here. ", "HSE06": 9.39, "HISS": 9.35, "r²SCAN": 10.48}, {"member": "at a depth of 2.7 Å (O80, which was bonded to three Hf)", "note": "At mid-gap HSE06 has the charge +2 when bare, and 0 with the passivant. Bare: In HSE06's charge +2 and +1 the atoms that have moved or rebonded reach nearly or right across the cell, so that form may need its own periodic images. Bare: In HSE06's charge +2 the stack has rebonded well beyond the defect, and an atom over 5 Å away has moved by over 1 Å. Its energy and levels include that rearrangement. With the passivant: In HSE06 these atoms have left their sites in the clean stack, by up to 3.4 Å: in charge 0, O210 and O215. The energies and levels of such a charge include that rearrangement. ", "HSE06": 9.1, "HISS": 9.06, "r²SCAN": 10.27}, {"member": "at a depth of 5.5 Å (O189, which was bonded to three Hf)", "note": "At mid-gap HSE06 has the charge +2 when bare, and 0 with the passivant.", "HSE06": 9.61, "HISS": 9.64, "r²SCAN": 10.73}], "agreement": {"margin": 0.05, "all methods": {"on_each_member's_sign": {"agree": 4, "disagree": 0}, "on_each_pair's_order": {"agree": 6, "disagree": 0}}, "HISS against HSE06": {"on_each_member's_sign": {"agree": 4, "disagree": 0}, "on_each_pair's_order": {"agree": 6, "disagree": 0}, "mean_difference": -0.0025, "mean_absolute_difference_as_percent_of_the_mean_size": 0.4, "mean_absolute_difference_in_changes_between_members_as_percent_of_their_mean_size": 13.9}, "r²SCAN against HSE06": {"on_each_member's_sign": {"agree": 4, "disagree": 0}, "on_each_pair's_order": {"agree": 6, "disagree": 0}, "mean_difference": 1.14, "mean_absolute_difference_as_percent_of_the_mean_size": 12.0, "mean_absolute_difference_in_changes_between_members_as_percent_of_their_mean_size": 12.6}}}, {"quantity": "the energy that passivation takes up, in eV, with atoms exchanged with their elements and the Fermi level at mid-gap in amorphous HfO₂", "methods_and_checks": ["Plane-wave PAW DFT, with waves that fade out about a cutoff of 510 eV and end at 561, the one k-point (¼, ¼, ¼) and 0.01 eV of Gaussian smearing. The meta-GGA r²SCAN and the screened hybrid HSE06 each relaxed all the atoms, at a fixed lattice. The learned potential PET-MAD proposed the forms. Each defect is in its lowest held charge, and a group such as OH is whole unless a note says otherwise. A layer's band edges are calculated apart, in the same functional on a k-mesh, and lined up by the potential at its inner atoms. They are the bulk material's, and lack a thin layer's confinement, though a monolayer's are those of the lone sheet. A crystal's have r²SCAN's shift from spin–orbit coupling, which nothing else has, and a glass's lie in the tails of its bands. Against 10 measured activation energies of H₂'s reaction with dangling bonds and of the H's loss, with zero-point terms, HSE06 was 0.35 eV off on average (16% of their size). That missed our marks, but beat predicting no change between like cases. The others' mean misses were: HISS 0.36 eV (17%), r²SCAN 0.39 eV (18%). At the Si and Ge of a channel, its barriers counted from H₂ in the gas were on average 0.33 eV too low (21%), and its energies to free an H atom 0.48 eV too high (18%). Some of the measured barriers count from H₂ dissolved in the oxide, which could move that first error by 0.1 eV (6%) either way. Those are all in Si, SiGe, SiC or SiO₂, and no other material's, passivant's or step's energy was checked. r²SCAN's anharmonic X–H stretches were on average 2.6% from 12 measured ones, some of them on free surfaces. That failed our check, as it did no better between like cases than predicting no change. Against 10 measured levels of dangling bonds at Si and SiC under SiO₂, HSE06 was 0.58 eV off on average (28% of the gap). That failed our check, as it did no better between like cases than predicting no change. On Si its +1/0 levels were on average 0.31 eV too low (28%), and its 0/−1 levels 0.13 eV too high (12%). On SiC those of a C adatom over a second-layer C, which may not be the measured centre, were 2.01 eV too high (62%). Against 46 measured levels of main-group defects in bulk crystals, placed in the middle of such stacks' channels, HSE06 gave a value for 43, and was 0.13 eV off on average (7% of the gap). That missed our marks, but beat predicting no change between like cases. Against 24 measured levels of transition metals placed likewise, HSE06 was 0.18 eV off on average (13% of the gap). That passed our check. Against 9 measured levels in insulators, which are less surely assigned, HSE06 gave a value for 7, and was 0.54 eV off on average (8% of the insulator's calculated gap), mostly too low. That missed our marks, but beat predicting no change between like cases. Against 36 measured valence offsets at insulators, HSE06 was 0.73 eV off on average (36% of their size), mostly too low. That missed our marks, but beat predicting no change between like cases. HSE06's isotropic hyperfine couplings were a median of 22% from 9 measured ones. That missed our marks, but beat predicting no change between like cases. For amorphous HfO₂ on amorphous SiO₂, the HSE06 barrier for holes from amorphous HfO₂ into amorphous SiO₂, as a mean over its interfaces, is 0.37 eV (36%) under the median of 2 laboratories' measurements."], "members": [{"member": "at a depth of 1.2 Å (O222, which was bonded to three Hf)", "note": "At mid-gap HSE06 has the charge +2 when bare, and 0 with the passivant. Bare: In r²SCAN charge +2 lies 0.79 eV lower, by its relaxation alone, once the defect has moved to a site nearby, which isn't counted here. With the passivant: In HSE06's charge 0 the stack has rebonded well beyond the defect, and an atom over 5 Å away has moved by over 1 Å. Its energy and levels include that rearrangement.", "HSE06": -8.22, "HISS": -8.52, "r²SCAN": -9.22}, {"member": "at a depth of 2.0 Å (O114, which was bonded to four Hf)", "note": "At mid-gap HSE06 has the charge +2 when bare, and 0 with the passivant. Bare: In HSE06's charge +2 every held start rebonded, so that the defect left the site at which it was made, or spread into the glass. A level to a charge that stayed includes that rearrangement, which needn't be undone when the carrier returns. Bare: In r²SCAN charge +1 lies 0.61 eV lower, by its relaxation alone, once the defect has moved to a site nearby, which isn't counted here. ", "HSE06": -7.84, "HISS": -8.06, "r²SCAN": -8.77}, {"member": "at a depth of 2.7 Å (O80, which was bonded to three Hf)", "note": "At mid-gap HSE06 has the charge +2 when bare, and 0 with the passivant. Bare: In HSE06's charge +2 and +1 the atoms that have moved or rebonded reach nearly or right across the cell, so that form may need its own periodic images. Bare: In HSE06's charge +2 the stack has rebonded well beyond the defect, and an atom over 5 Å away has moved by over 1 Å. Its energy and levels include that rearrangement. With the passivant: In HSE06 these atoms have left their sites in the clean stack, by up to 3.4 Å: in charge 0, O210 and O215. The energies and levels of such a charge include that rearrangement. ", "HSE06": -7.55, "HISS": -7.76, "r²SCAN": -8.56}, {"member": "at a depth of 5.5 Å (O189, which was bonded to three Hf)", "note": "At mid-gap HSE06 has the charge +2 when bare, and 0 with the passivant.", "HSE06": -8.06, "HISS": -8.35, "r²SCAN": -9.02}], "agreement": {"margin": 0.05, "all methods": {"on_each_member's_sign": {"agree": 4, "disagree": 0}, "on_each_pair's_order": {"agree": 6, "disagree": 0}}, "HISS against HSE06": {"on_each_member's_sign": {"agree": 4, "disagree": 0}, "on_each_pair's_order": {"agree": 6, "disagree": 0}, "mean_difference": -0.255, "mean_absolute_difference_as_percent_of_the_mean_size": 3.2, "mean_absolute_difference_in_changes_between_members_as_percent_of_their_mean_size": 15.2}, "r²SCAN against HSE06": {"on_each_member's_sign": {"agree": 4, "disagree": 0}, "on_each_pair's_order": {"agree": 6, "disagree": 0}, "mean_difference": -0.975, "mean_absolute_difference_as_percent_of_the_mean_size": 12.3, "mean_absolute_difference_in_changes_between_members_as_percent_of_their_mean_size": 12.6}}}]}